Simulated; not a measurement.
{"formula": "Sr5InAl2", "space_group": "I4/mcm", "property": "Bader charges", "method": {"name": "r²SCAN, with Bader's analysis of the density", "program": "our DFT code", "known_error": "In our tests on over 100 crystals, our DFT code's and VASP's mean charges of an element differed by 0.01 e in the median, and by about 0.3 e at most, in perchlorates, where our DFT code's match a calculation with all the electrons."}, "notes": ["Sites are numbered by element in the order of the structure's list, and are given only where an element's atoms differ by 0.05 e or more.", "A Bader charge is not an oxidation state: in a salt it's usually smaller, and in an alloy it also counts how the atoms share the space.", "Our own script averages the atoms' charges, and gives any maximum of the density on a bond between two like atoms of a non-metal or metalloid to those atoms."], "caution": "Some of these results are doubtful; see the notes after them.", "values": {"mean_charges_e": null}, "structure": {"cell": {"a": 8.619, "c": 16.52}, "sites": [["Sr", "4c", 0, 0, 0], ["Sr", "16l", 0.1781, 0.6781, 0.1433], ["In", "4a", 0, 0, 0.25], ["Al", "8h", 0.3957, 0.8957, 0]], "relaxed_in": "r²SCAN", "starting_structure": "a calculated one from the Alexandria database"}, "ground_state": {"method": "r²SCAN", "program": "our DFT code", "energy_above_hull_meV_per_atom": 23, "magnetic_order": "ferromagnetic", "kind_of_order_is_decided_in_this_method": false}, "notes_on_the_results": {"notes": ["A run for this analysis departs from the ground state's: a moment differs by 0.42 μB. So one of the two isn't converged, or they are in different states. For that reason its figures, which follow, don't count as the crystal's values.", "Bader charges, in e, as each element's mean: Sr +1.23, In −2.71 and Al −1.71.", "Where an element's atoms differ, their charges by site are: Sr1 +1.18 and Sr2 +1.24.", "The atoms' regions have mean volumes, in Å³, of: Sr 26.0, In 78.4 and Al 49.2.", "The remaining notes are on the crystal's structure and ground state.", "DFT often gives a metal weak moments that the real one lacks, so this one's may not be real."]}, "run_times": {"this_property": ["Our DFT code, r²SCAN single point with Bader charges, 2 runs (16 atoms, 147 k-points, spin-polarised): 64 to 92 s each on 16 vCPUs (AMD EPYC)."]}}